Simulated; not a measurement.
{"formula": "La4Pt3Cu", "space_group": "Pmm2", "property": "plasma frequency and Fermi velocity", "method": {"name": "r²SCAN", "program": "The DFT code and BoltzTraP2 26.3.1", "known_error": "In our tests on 28 metals, its plasma frequencies missed the measured ones by 13% in the median and were mostly too high, most of all in the magnets Fe and FeSn, at 1.7 and 2.6 times the measured."}, "notes": ["BoltzTraP2 interpolated the bands from 1188 irreducible k-points. The sums over the Fermi surface are at 300 K, without spin–orbit coupling. The plasma frequency is Drude's, unscreened. All electrons are taken to have one mean free path λ, which isn't calculated. Correlations that make electrons heavier are left out."], "caution": "The crystal's structure or ground state is in some doubt; see the notes after the results.", "structure": {"cell": {"a": 3.998, "b": 4.545, "c": 11.156}, "sites": [["La", "1a", 0, 0, 0], ["La", "1b", 0, 0.5, 0.2722], ["La", "1c", 0.5, 0, 0.4981], ["La", "1d", 0.5, 0.5, 0.7655], ["Pt", "1a", 0, 0, 0.7284], ["Pt", "1b", 0, 0.5, 0.5412], ["Pt", "1c", 0.5, 0, 0.2114], ["Cu", "1d", 0.5, 0.5, 0.0596]], "relaxed_in": "r²SCAN", "starting_structure": "a calculated one from the Alexandria database"}, "values": {"plasma_frequency_eV": 4.51, "rms_fermi_velocity_1e5_m_per_s": 4.97, "resistivity_times_mean_free_path_1e-16_ohm_m2": 12.7, "lowest_plasma_frequency_eV": 3.69, "highest_plasma_frequency_eV": 5.33, "resistivity_times_mean_free_path_along_best_axis_1e-16_ohm_m2": 9.29, "resistivity_times_mean_free_path_along_worst_axis_1e-16_ohm_m2": 18.9}, "ground_state": {"method": "r²SCAN", "program": "dft", "energy_above_hull_meV_per_atom": 8, "magnetic_order": "none"}, "notes_on_the_results": {"notes": ["The plasma frequency is 5.33 eV along b, 4.35 along a and 3.69 along c, with a root mean square of 4.51. On their own k-mesh, these sums have 0.80 states per eV and atom at the Fermi level.", "The resistivity times λ is 9.29 × 10⁻¹⁶ Ω m² along b, 13.1 along a and 18.9 along c, with a harmonic mean of 12.7.", "The remaining notes are on the crystal's structure and ground state.", "Learned potentials relaxed some other structures of this formula and put them higher, and DFT didn't calculate them, so one may still be lower."]}, "run_times": {"this_property": ["r²SCAN single point with band energies (8 atoms, 240 k-points, bands at 72 k-points): 40 s on 4 vCPUs (AMD EPYC).", "r²SCAN single point with band energies, 6 runs (8 atoms, 240 k-points): from 22 s (bands at 195 k-points) to 54 s (bands at 1,188 k-points) on 16 vCPUs (AMD EPYC), summing to 3.4 min.", "BoltzTraP2, band interpolation and Boltzmann transport, 4 runs (8 atoms, 8 bands): from 5 s (72 irreducible k-points) to 14 s (1,188 irreducible k-points) on 4 vCPUs (AMD EPYC), summing to 32 s.", "Together these used 60 vCPU-minutes."]}}